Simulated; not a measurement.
{"film": "amorphous In–Ga–Zn oxide (In:Ga:Zn = 2:1:2)", "defect": "an oxygen vacancy", "series": "Oxygen vacancies in amorphous In–Ga–Zn oxide (In:Ga:Zn = 2:1:2), from site to site", "method": "Plane-wave PAW DFT in our DFT code, at the one k-point (¼, ¼, ¼) and at the film's own fixed lattice. r²SCAN found the structures, with the middle of a smooth cutoff at 330 eV in the searches and then at 540 eV. HSE06, DD-PBE0 and HISS are single points at those structures, at 510 eV. DD-PBE0 has 1/ε∞ = 0.265 of exact exchange, by the film's calculated ε∞, and HISS is a double range-separated hybrid. An even number of electrons was relaxed without spin, and then tested for a lower magnetic state in r²SCAN, but in the hybrids only at saddles with a narrow gap. \"HSE06, relaxed\" is no single point, but has each structure converged again in HSE06. At each charge DFT relaxed starting structures about the site, and for a full shell that stayed there a learned potential proposed more. The lowest form at the site was taken, which needn't be the lowest in the cell. Where hops were searched, it then settled, step by step, into any lower minimum that it reaches with its electrons kept, either over less than 0.2 eV or, if that minimum is no hop away, by a way no higher than its lowest hop. Values are for the settled form unless they say otherwise. A vacancy lies at that O site of the perfect film which is left over when all O are matched to those by the least movement, so it can move while trapped electrons stay on some of the same metals. An ionised one often settles at another site, and its main level then includes that move. Annealing, which wasn't done, would let an ionised one find lower sites and the glass close up further about it, and so raise its levels. A formation energy has the Fermi level at the conduction edge, counts O from ½O₂ and H from ½H₂ at rest, and has Kumagai and Oba's correction for a charge's images. A level (q/q′) is the Fermi level at which those charges tie. Levels are counted from the same method's conduction edge in the perfect cell, with its atoms at rest, so a negative one is in the gap and a positive one in the band. That edge is at Γ, from a 2×2×2 mesh. Electrons that spread over more than a quarter of the atoms are the band's, and give no value. Atoms' shares and charges, lengths and harmonic wavenumbers are r²SCAN's. A free energy adds the ideal gas and three modes for each atom that comes or goes, and no other change in the film's vibrations or edges. To see whether the glass itself had relaxed, each full shell's form was undone, with any missing O put back in the best of up to 25 holes. A form one hop away wasn't, and may include such a gain. It's the end of one of the lowest few hops, and others may end lower. In, Ga and Zn count as bonded to O within 2.65, 2.35 and 2.5 Å, and to H within 2.45, 2.2 and 2.25. A bond to O is broken or made if it passes that by 0.15 Å on both sides. Coordinates are in Å from the O, the vacant site, the H or the middle of two H.", "film's_making": "The film is modelled by 7 cubic, periodic and stoichiometric cells of 161 atoms, with no surface and no hydrogen of their own. A learned potential cooled each from a melt, at 10 K/ps from 1,900 to 700 K, at no pressure. 1 more of this film's cells was dropped for beginning to crystallise. r²SCAN relaxed the cells to zero pressure, though a cube keeps a shear stress of about 1 GPa, and aged them: it put a vacancy (neutral, and +2) or a proton at each O, or a hydride beside each metal atom, relaxed, undid that and relaxed again, and kept any form that was over 0.04 eV lower with no O–O or metal–metal bond. A wider search can still find lower ones. A sputtered or ALD film isn't made so, and its structure may differ.", "known_errors": "At 34 sites r²SCAN's search was repeated with twice the effort and another seed. Of their 60 forms, 49 kept their energy within 0.05 eV. Seven came out lower, by up to 0.4 eV (about 30% of r²SCAN's gap), and four higher, by up to 0.75. Forms in five compositions were relaxed again in cells eight times as large, in r²SCAN at the lower cutoff and with no new search. Some bare vacancies then gave their electrons to the band, and fell by 0.4 to 1.5 eV (30% of r²SCAN's gap or more), so the small cell can hold forms that a film wouldn't. They were all three neutral ones whose filled level lay within 0.3 eV of the conduction edge, three of 13 from there to 0.7, and seven of nine at +1 within 0.6, but none of 13 deeper forms. With electrons kept at the defect, 39 levels moved by 0.05 eV (root mean square; 4% of that gap), and 81 formation energies by 0.06, but 20 others, in which more than five atoms move over 0.5 Å, by 0.18 (15%). At the same structures, 16 r²SCAN levels differed in VASP by 0.04 eV, and 40 formation energies by 0.07 (root mean squares; 3 and 5% of the gap). From each method's conduction edge, 29 levels lay on average 0.57 eV higher in r²SCAN than in the RPA with G₀W₀'s edge, and 0.40 higher in HSE06 (19 and 14% of G₀W₀'s gap). DD-PBE0's and HISS's differed from the RPA's by 2 and 5% of it (root mean squares), though their gaps are 17% wider. Where the ionised vacancy barely stays at its site, how far it settles depends on the search. ", "lab_check": "We found no measured thermodynamic level or formation energy of this defect in an amorphous film, so those and their trends with composition are unchecked. In crystalline ZnO, each method makes the vacancy deep, with no stable +1 charge, as is observed. Its filled level's depth there was 32% (1.0 eV) less than its absorption peak's energy in HSE06, which misses our bar of 0.8 eV, and 9 to 11% less in DD-PBE0 and HISS. With no bar set, 53 neutral vacancies' filled levels in amorphous InGaZnO₄ were compared with the mean optical depths of states in two sorts of transistor, which were put down to vacancies only by comparison with DFT. On average HSE06's were 17 and 31% too shallow, DD-PBE0's 36 and 13% too deep, and HISS's within 15%. HSE06's gap of amorphous InGaZnO₄ is 21% under measured ones, and DD-PBE0's and HISS's are 8 to 9% over.", "cell": {"atoms": "In28 Ga14 Zn28 O91", "side_Å": 12.74, "film's_density_g/cm³": 6.03}, "site": "cell 1, site 73 (InGaZn), an O that was chosen at random, apart from its cell's others", "that_O_in_the_perfect_film": {"its_metals_(and_how_many_O_each_has)": "Zn at 1.90 Å (4 O), Ga at 1.96 Å (5 O), In at 2.08 Å (5 O)", "Bader_charge_e": -1.29, "electron's_potential_energy_over_the_mean_at_O_eV": 0.22, "atoms_within_3.5_Å_xyz": "O 0.00 0.00 0.00; Zn 0.21 0.12 1.88; Ga -1.19 1.41 -0.65; In 1.62 0.67 -1.10; O -2.67 0.27 -0.22; O 0.42 2.46 -1.15; Zn 1.69 -2.39 0.09; O -0.82 -0.87 -2.74; O 2.69 -1.10 -0.80; O -1.69 0.12 2.51; O 0.93 1.96 2.27; O -1.52 2.75 0.68; In -2.74 -1.29 1.27; O -1.97 -2.67 -0.04; In -0.79 -2.72 -1.80"}, "cell's_gap_eV": {"r²SCAN": 1.28, "HSE06": 2.4, "DD-PBE0": 3.24, "HISS": 3.3, "HSE06, relaxed": 2.45}, "calculated_static_permittivity_in_the_correction": 13.2, "charges": [{"charge": "+2", "starting_structures": "28, of which 11 went to another place or bonding", "has_settled_at_another_O_site": {"its_metals_(and_how_many_O_each_has)": "Ga at 1.80 Å (4 O), Zn at 1.97 Å (5 O), Zn at 2.01 Å (5 O), Zn at 2.06 Å (4 O)", "Bader_charge_e": -1.3, "electron's_potential_energy_over_the_mean_at_O_eV": 0.09}, "from_the_chosen_site_Å": 4.77, "film's_change": {"furthest_move": "O by 2.55 Å", "move_over_0.5_Å": "4 O, 1 Zn and 1 Ga", "bonds_broken": "1 In–O, 1 Ga–O and 3 Zn–O", "bonds_made": "1 In–O and 2 Zn–O"}, "atoms_within_3.5_Å_xyz": "Ga -1.06 -1.39 0.47; O -0.32 -1.52 -1.20; Zn 0.57 0.04 -1.93; O -1.44 0.13 1.47; Zn 1.72 0.86 1.06; O 2.12 0.32 -0.81; Zn -0.70 2.61 -0.35; O 0.71 2.53 0.96; O -0.36 1.73 -2.17; O -0.23 -2.61 1.52; O -2.57 1.94 -0.44; O -2.80 -1.85 -0.05", "formation_energy_eV": {"r²SCAN": 1.93, "HSE06": 2.13, "DD-PBE0": 2.87, "HISS": 3.06, "HSE06, relaxed": 2.19}, "of_which_the_images'_correction_in_r²SCAN_eV": 0.41, "formation_energy_at_the_chosen_site,_before_it_settles_eV": {"r²SCAN": 3.65, "HSE06": 3.93, "DD-PBE0": 4.68, "HISS": 5.02}}, {"charge": "+1", "starting_structures": "5", "trapped_electrons": {"of_the_highest_filled_level": "Zn with 3 O has 24% (and gains 0.32 e), In with 4 O has 14% (and gains 0.26 e)", "closest_of_those_metals": "Zn–In at 3.14 Å, against 3.35 in the perfect film"}, "film's_change": {"furthest_move": "Ga by 0.47 Å", "bonds_broken": "1 Zn–O"}, "trapped_electrons'_Kohn–Sham_level_eV": {"r²SCAN": -0.61, "HSE06": -1.13, "DD-PBE0": -1.89, "HISS": -1.66, "HSE06, relaxed": -1.1}, "formation_energy_eV": {"r²SCAN": 3.54, "HSE06": 3.65, "DD-PBE0": 4.06, "HISS": 4.47, "HSE06, relaxed": 3.69}, "of_which_the_images'_correction_in_r²SCAN_eV": 0.13}, {"charge": "0", "starting_structures": "32", "trapped_electrons": {"of_the_highest_filled_level": "Zn with 3 O has 21% (and gains 0.50 e), In with 4 O has 15% (and gains 0.52 e), Zn with 3 O has 4% (and gains 0.07 e)", "closest_of_those_metals": "Zn–In at 2.76 Å, against 3.35 in the perfect film"}, "film's_change": {"furthest_move": "Ga by 0.45 Å"}, "atoms_within_3.5_Å_xyz": "Zn 0.35 0.12 1.63; In 1.44 0.51 -0.88; Ga -1.43 1.78 -0.74; O -2.53 0.39 -0.20; O 0.29 2.36 -1.07; Zn 1.64 -2.36 0.14; O -0.82 -0.82 -2.64; O -1.59 0.16 2.44; O 0.84 1.97 2.24; O 2.69 -1.23 -0.95; In -2.69 -1.26 1.29; O -1.92 -2.61 -0.05; In -0.77 -2.75 -1.83", "trapped_electrons'_Kohn–Sham_level_eV": {"r²SCAN": -0.43, "HSE06": -0.95, "DD-PBE0": -1.7, "HISS": -1.41, "HSE06, relaxed": -1.06}, "formation_energy_eV": {"r²SCAN": 3.39, "HSE06": 3.28, "DD-PBE0": 3.33, "HISS": 3.8, "HSE06, relaxed": 3.28}, "a_lower_form_one_hop_away": {"hop": "the vacancy moves", "barrier_in_r²SCAN_eV": 2.88, "formation_energy_eV": {"r²SCAN": 2.97, "HSE06": 2.68, "DD-PBE0": 2.71, "HISS": 3.03, "HSE06, relaxed": 2.68}}}], "level_(+2/0)_from_the_conduction_edge_eV": {"r²SCAN": 0.73, "HSE06": 0.58, "DD-PBE0": 0.23, "HISS": 0.37, "HSE06, relaxed": 0.54}, "that_level_with_the_lower_forms_one_hop_away_eV": {"r²SCAN": 0.52, "HSE06": 0.28, "DD-PBE0": -0.08, "HISS": -0.02, "HSE06, relaxed": 0.25}, "stable_charge_at_the_conduction_edge,_before_any_hop": {"r²SCAN": "+2", "HSE06": "+2", "DD-PBE0": "+2", "HISS": "+2", "HSE06, relaxed": "+2"}, "those_methods_agree_on_it": true, "levels_with_every_charge_at_the_chosen_site_eV": {"(+2/0)": {"r²SCAN": -0.13, "HSE06": -0.32, "DD-PBE0": -0.68, "HISS": -0.61}, "(+2/+1)": {"r²SCAN": -0.11, "HSE06": -0.28, "DD-PBE0": -0.63, "HISS": -0.55}, "(+1/0)": {"r²SCAN": -0.15, "HSE06": -0.37, "DD-PBE0": -0.72, "HISS": -0.67, "HSE06, relaxed": -0.41}}, "correlation_energy_U_there,_the_second_electron's_level_less_the_first's_eV": {"r²SCAN": -0.05, "HSE06": -0.1, "DD-PBE0": -0.1, "HISS": -0.12}, "notes": ["In DD-PBE0 and HISS, the other charge is the stable one after that hop."], "note_on_the_runs": "A run of rough relaxations has up to four, with the time of all and the steps of the longest.", "run_times": ["rough r²SCAN relaxations of a search, in our DFT code, 28 runs (160 to 161 atoms): 55 to 469 s each on 8 vCPUs (AMD EPYC, Intel Xeon).", "relaxations with a learned potential, and not DFT, 2 runs (160 atoms): 6 s each on one shared H100.", "r²SCAN relaxation and single point, in our DFT code, 4 runs (160 atoms): 142 to 300 s each on 8 vCPUs (AMD EPYC).", "single points in HSE06, DD-PBE0, HISS, with the search for lower states, in our DFT code, 5 runs (160 to 161 atoms): 36 to 134 s each on one H200.", "HSE06 relaxation and single point, in our DFT code, 5 runs (160 to 161 atoms): 23 to 54 s each on one H200.", "rough r²SCAN relaxations of a search, in our DFT code, 2 runs (160 atoms): 167 to 226 s each on 4 vCPUs (AMD EPYC).", "the molecule O₂ in each method, in our DFT code (2 atoms): 48 s on one H200.", "r²SCAN force constants by finite differences, in our DFT code (161 atoms): 190 s on 8 vCPUs (AMD EPYC).", "rough r²SCAN relaxations of a search, in our DFT code (161 atoms): 8 s on one H200.", "r²SCAN relaxation and single point, in our DFT code (161 atoms): 17 s on one H200.", "single points in r²SCAN, HSE06, DD-PBE0, HISS, with the search for lower states, in our DFT code (161 atoms): 134 s on one H200.", "single points in HSE06, with the search for lower states, in our DFT code (161 atoms): 34 s on one H200."]}